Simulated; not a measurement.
{"formula": "BaIr4S8", "space_group": "C2/m", "property": "infrared spectrum", "method": {"name": "r²SCAN, from the harmonic vibrations at Γ and the Born charges", "program": "dft", "known_error": "In our tests of r²SCAN on 200 measured infrared and Raman lines of 41 crystals, half of the frequencies were within 1.6% and nine in ten within 7%, soft ones worst, but no intensity was compared with a measurement."}, "notes": ["By symmetry, the optical modes are 12Ag + 6Bg, seen in Raman spectra alone; and 6Au + 12Bu, seen in infrared spectra alone.", "Only a few kinds of bond are examined in naming a mode's motion, so it may also stretch others.", "The lines are at their harmonic, transverse frequencies. Stability away from Γ wasn't calculated. Intensities are areas, averaged over directions and for a mole of the formula as it's written. A relative one has the largest as 100, and is null where symmetry forbids the line. Brackets give the direction of the field that is absorbed. Only the main shares of the kinetic energy are given.", "The values leave out spin–orbit coupling.", "The remaining notes are on the crystal's structure and ground state.", "The gap in r²SCAN is typically 20 to 30% too narrow, by our tests."], "values": {"infrared_active_lines": 18, "strongest_line_cm-1": 245, "its_intensity_km_per_mol": 289, "total_intensity_km_per_mol": 1582, "highest_polar_longitudinal_frequency_cm-1": 452, "lines": [{"frequency_cm-1": 47, "symmetry": "Bu (⊥ b)", "relative_intensity": 32, "raman_active": false, "kinetic_energy": "Ba 87%"}, {"frequency_cm-1": 48, "symmetry": "Au (∥ b)", "relative_intensity": 13, "raman_active": false, "kinetic_energy": "Ba 87%"}, {"frequency_cm-1": 90, "symmetry": "Bu (⊥ b)", "relative_intensity": 34, "raman_active": false, "kinetic_energy": "Ba 69%, Ir 24%"}, {"frequency_cm-1": 94, "symmetry": "Au (∥ b)", "relative_intensity": 0, "raman_active": false, "kinetic_energy": "Ir 81%, S 18%"}, {"frequency_cm-1": 100, "symmetry": "Ag", "relative_intensity": null, "raman_active": true, "kinetic_energy": "Ir 86%"}, {"frequency_cm-1": 117, "symmetry": "Bg", "relative_intensity": null, "raman_active": true, "kinetic_energy": "Ir 90%"}, {"frequency_cm-1": 121, "symmetry": "Bu (⊥ b)", "relative_intensity": 21, "raman_active": false, "kinetic_energy": "Ir 73%"}, {"frequency_cm-1": 125, "symmetry": "Bg", "relative_intensity": null, "raman_active": true, "kinetic_energy": "Ir 86%"}, {"frequency_cm-1": 131, "symmetry": "Ag", "relative_intensity": null, "raman_active": true, "kinetic_energy": "Ir 83%, S 17%"}, {"frequency_cm-1": 138, "symmetry": "Bu (⊥ b)", "relative_intensity": 8, "raman_active": false, "kinetic_energy": "Ir 86%"}, {"frequency_cm-1": 158, "symmetry": "Ag", "relative_intensity": null, "raman_active": true, "kinetic_energy": "Ir 86%"}, {"frequency_cm-1": 170, "symmetry": "Ag", "relative_intensity": null, "raman_active": true, "kinetic_energy": "Ir 93%"}, {"frequency_cm-1": 245, "symmetry": "Bu (⊥ b)", "relative_intensity": 100, "raman_active": false, "kinetic_energy": "S 88%"}, {"frequency_cm-1": 263, "symmetry": "Bu (⊥ b)", "relative_intensity": 32, "raman_active": false, "kinetic_energy": "S 95%"}, {"frequency_cm-1": 270, "symmetry": "Au (∥ b)", "relative_intensity": 38, "raman_active": false, "kinetic_energy": "S 87%", "motion": "stretches Ir–S"}, {"frequency_cm-1": 281, "symmetry": "Bg", "relative_intensity": null, "raman_active": true, "kinetic_energy": "S 97%", "motion": "stretches Ir–S"}, {"frequency_cm-1": 286, "symmetry": "Ag", "relative_intensity": null, "raman_active": true, "kinetic_energy": "S 85%"}, {"frequency_cm-1": 298, "symmetry": "Ag", "relative_intensity": null, "raman_active": true, "kinetic_energy": "S 90%", "motion": "stretches Ir–S"}, {"frequency_cm-1": 302, "symmetry": "Ag", "relative_intensity": null, "raman_active": true, "kinetic_energy": "S 94%"}, {"frequency_cm-1": 311, "symmetry": "Bu (⊥ b)", "relative_intensity": 38, "raman_active": false, "kinetic_energy": "S 93%"}, {"frequency_cm-1": 311, "symmetry": "Au (∥ b)", "relative_intensity": 60, "raman_active": false, "kinetic_energy": "S 93%", "motion": "stretches Ir–S"}, {"frequency_cm-1": 323, "symmetry": "Bu (⊥ b)", "relative_intensity": 0, "raman_active": false, "kinetic_energy": "S 89%", "motion": "stretches Ir–S"}, {"frequency_cm-1": 326, "symmetry": "Ag", "relative_intensity": null, "raman_active": true, "kinetic_energy": "S 97%"}, {"frequency_cm-1": 327, "symmetry": "Bg", "relative_intensity": null, "raman_active": true, "kinetic_energy": "S 99%", "motion": "stretches Ir–S"}, {"frequency_cm-1": 329, "symmetry": "Bu (⊥ b)", "relative_intensity": 16, "raman_active": false, "kinetic_energy": "S 81%, Ir 18%"}, {"frequency_cm-1": 343, "symmetry": "Ag", "relative_intensity": null, "raman_active": true, "kinetic_energy": "S 96%"}, {"frequency_cm-1": 344, "symmetry": "Bu (⊥ b)", "relative_intensity": 9, "raman_active": false, "kinetic_energy": "S 83%, Ir 16%"}, {"frequency_cm-1": 351, "symmetry": "Au (∥ b)", "relative_intensity": 28, "raman_active": false, "kinetic_energy": "S 86%", "motion": "stretches Ir–S"}, {"frequency_cm-1": 352, "symmetry": "Ag", "relative_intensity": null, "raman_active": true, "kinetic_energy": "S 95%"}, {"frequency_cm-1": 363, "symmetry": "Au (∥ b)", "relative_intensity": 0, "raman_active": false, "kinetic_energy": "S 91%", "motion": "stretches Ir–S"}, {"frequency_cm-1": 363, "symmetry": "Bg", "relative_intensity": null, "raman_active": true, "kinetic_energy": "S 90%", "motion": "stretches Ir–S"}, {"frequency_cm-1": 373, "symmetry": "Bg", "relative_intensity": null, "raman_active": true, "kinetic_energy": "S 91%", "motion": "stretches Ir–S"}, {"frequency_cm-1": 424, "symmetry": "Ag", "relative_intensity": null, "raman_active": true, "kinetic_energy": "S 93%", "motion": "stretches Ir–S"}, {"frequency_cm-1": 442, "symmetry": "Bu (⊥ b)", "relative_intensity": 62, "raman_active": false, "kinetic_energy": "S 95%", "motion": "stretches Ir–S"}, {"frequency_cm-1": 448, "symmetry": "Bu (⊥ b)", "relative_intensity": 55, "raman_active": false, "kinetic_energy": "S 98%", "motion": "stretches Ir–S"}, {"frequency_cm-1": 467, "symmetry": "Ag", "relative_intensity": null, "raman_active": true, "kinetic_energy": "S 98%", "motion": "stretches Ir–S"}]}, "structure": {"cell": {"a": 15.326, "b": 3.638, "c": 11.002, "beta": 128.4}, "sites": [["Ba", "2a", 0, 0, 0], ["Ir", "4i", 0.1324, 0, 0.4658], ["Ir", "4i", 0.3357, 0, 0.1819], ["S", "4i", 0.0477, 0, 0.761], ["S", "4i", 0.2954, 0, 0.9309], ["S", "4i", 0.3341, 0, 0.6493], ["S", "4i", 0.3949, 0, 0.4291]], "relaxed_in": "r²SCAN", "starting_structure": "a calculated one from the Alexandria database"}, "ground_state": {"method": "r²SCAN", "program": "dft", "energy_above_hull_meV_per_atom": 0, "magnetic_order": "none"}, "notes_on_the_results": {"notes": ["The Born charges, as means over directions and each element's atoms, are 3.24 for Ba, −1.21 for Ir and 0.20 for S. A line's dipole needn't follow from the mean Born charges, since their principal values run from 2.39 to 3.95 for Ba, from −2.13 to −0.37 for Ir and from −1.44 to 2.69 for S."]}, "run_times": {"this_property": ["r²SCAN DFPT Γ-point phonons, permittivity and Born charges with their ground state (13 atoms, 96 k-points, further k-points of its own for the field's response): 67 s on 16 vCPUs (Intel Xeon)."]}}